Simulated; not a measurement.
{"formula": "Cs3AlH6", "space_group": "Fm-3m", "property": "relaxed structure and formation energy", "method": {"name": "r²SCAN", "program": "dft", "known_error": "On compounds other than oxides and halides in our tests, it missed measured formation enthalpies by 0.06 eV per atom and volumes by 1.6% on average. Its competing phases and elements may have used any of our builds. Put on one zero, their energies agreed within 0.13 meV per atom in nine of ten, but about one magnetic run in fifty ended in another state."}, "notes": ["A learned potential took the relaxation's first steps, and DFT finished it. No distortion of lower symmetry was looked for, except any that an order of spins or orbitals brings, so the crystal may be unstable against one.", "The hull is built from a list of measured and predicted phases of these elements, in the same method. Most of those were relaxed by a learned potential and then loosely by DFT, which in a few left the potential's cell as it was.", "The formation energy leaves out zero-point energy, which matters with so much hydrogen.", "A label such as Cs1 counts that element's sites, in the structure's order.", "The formation energy is relative to bcc Cs, fcc Al and H₂ molecules.", "The gap in r²SCAN is typically 20 to 30% too narrow, by our tests."], "caution": "Some of these results are doubtful; see the notes after them.", "values": {"formation_energy_eV_per_atom": -0.306, "energy_above_hull_meV_per_atom": 9, "cohesive_energy_eV_per_atom": 2.27, "band_gap_eV": 2.9, "gap_is_direct": false, "least_direct_gap_eV": 3.37, "density_g_per_cm3": 3.68, "volume_Å3_per_atom": 19.47, "magnetic_order": "none", "dimensions_of_bonding": 3, "is_polar": false, "nearest_neighbours_Å": {"Al–H": 1.77, "Cs–H": 2.83}, "neighbours": {"Cs1": "6 H at 2.83 Å [CsH₆ octahedron]", "Cs2": "12 H at 3.30 Å [distorted CsH₁₂ cuboctahedron]", "Al": "6 H at 1.77 Å [AlH₆ octahedron]", "H": "1 Al at 1.77 Å and 5 Cs (1 at 2.83 and 4 at 3.30 Å)"}, "shortest_distances_of_other_pairs_Å": {"Cs–Cs": 3.98, "Cs–Al": 3.98}, "lowest_mixture_of_other_formulas": [{"formula": "Cs2AlH5", "space_group": "Pmn2_1", "share_of_atoms": 0.8, "formation_energy_eV_per_atom": -0.328, "structure_is_by_analogy": true}, {"formula": "CsH", "space_group": "Fm-3m", "share_of_atoms": 0.2, "formation_energy_eV_per_atom": -0.26, "structure_is_from": "the Materials Project"}], "energy_above_that_mixture_meV_per_atom": 9}, "structure": {"cell": {"a": 9.201}, "sites": [["Cs", "4a", 0, 0, 0], ["Cs", "8c", 0.25, 0.25, 0.25], ["Al", "4b", 0.5, 0.5, 0.5], ["H", "24e", 0.3075, 0, 0]], "relaxed_in": "r²SCAN", "before_relaxation": {"source": "a calculated one from the Alexandria database", "space_group": "Fm-3m", "cell": {"a": 9.183}, "sites": [["Cs", "4a", 0, 0, 0], ["Cs", "8c", 0.25, 0.25, 0.25], ["Al", "4b", 0.5, 0.5, 0.5], ["H", "24e", 0.306, 0, 0]]}}, "notes_on_the_results": {"notes": ["Learned potentials relaxed some other structures of this formula and put them higher, and DFT didn't calculate them, so one may still be lower.", "No moments survive from a start with parallel spins.", "The band gap is indirect, from a point near k = (0.57, 0.57, 0) to X. The least direct gap lies at X. Here k is in the reciprocal axes of the conventional cell."]}, "run_times": {"relaxation_and_ground_state": ["The learned potential PET-MAD, first guess at the structure, which DFT may not use (10 atoms): 13 s on 4 vCPUs (AMD EPYC).", "r²SCAN single point, 2 runs (10 atoms): 8 s (6×6×6 k-mesh) and 12 s (4×4×4 k-mesh, spin-polarised) on 4 vCPUs (Intel Xeon).", "r²SCAN relaxation (10 atoms, 4×4×4 k-mesh, 5 steps): 9 s on 4 vCPUs (Intel Xeon).", "r²SCAN single point with band energies, 3 runs (10 atoms, 4×4×4 k-mesh): from 7 s (bands at 6 k-points) to 11 s (bands at 32 k-points) on 4 vCPUs (Intel Xeon), summing to 28 s.", "Together these used 4.7 vCPU-minutes."]}}